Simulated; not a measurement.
{"formula": "VW6Mo", "space_group": "Cmmm", "property": "electric field gradients and quadrupole couplings", "method": {"name": "r²SCAN", "program": "dft", "known_error": "In our tests on 74 crystals, 83 quadrupole couplings of various elements lay typically 10% from the measured ones, and within 25% four times in five, though small ones can be far off."}, "notes": ["The gradients are for atoms at rest. Vzz is the tensor's principal value of largest size. A coupling is the size of eQVzz/h, for the isotope's tabulated quadrupole moment Q (Stone, IAEA, INDC(NDS)-0833, 2021). A site's number counts its element's sites in the structure's order.", "Spin–orbit coupling is left out, which can move the gradients at and beside W. In our tests it moved some heavy elements' by next to nothing, and Bi's in Bi₂Se₃ by over half.", "We haven't compared a gradient at W1, W2 and W3 with measurement, so the known error doesn't cover it."], "caution": "Some of these results are doubtful; see the notes after them.", "structure": {"cell": {"a": 6.294, "b": 8.891, "c": 4.446}, "sites": [["V", "2a", 0, 0, 0], ["W", "4e", 0.25, 0.25, 0], ["W", "4h", 0.2476, 0, 0.5], ["W", "4j", 0, 0.2483, 0.5], ["Mo", "2b", 0.5, 0, 0]], "relaxed_in": "r²SCAN", "starting_structure": "a calculated one from the Alexandria database"}, "values": {"sites": {"V": {"Vzz_1e21_V_per_m2": 0.15, "asymmetry": 0.01, "Vzz_axis": "along b", "isotope": "51V", "quadrupole_coupling_size_MHz": 0.188, "highest_NQR_line_MHz": 0.04}, "W1": {"Vzz_1e21_V_per_m2": 5.18, "asymmetry": 0.92}, "W2": {"Vzz_1e21_V_per_m2": -4.91, "asymmetry": 0.94}, "W3": {"Vzz_1e21_V_per_m2": 0.36, "asymmetry": 0.17}, "Mo": {"Vzz_1e21_V_per_m2": -0.27, "asymmetry": 0.4, "isotope": "95Mo", "quadrupole_coupling_size_MHz": 0.144, "highest_NQR_line_MHz": 0.042}}}, "ground_state": {"method": "r²SCAN", "program": "dft", "energy_above_hull_meV_per_atom": 6, "magnetic_order": "none"}, "notes_on_the_results": {"notes": ["At V, a coarser mesh of k-points changes the gradient by 24%.", "By Löwdin's projections, V's d orbitals hold 3.90 electrons, and dxy + dx²−y² − (dxz + dyz)/2 − dz² is +0.02, with z along the axis of Vzz. These counts move charge from anions to cations, so they compare only between sites with like neighbours, and to about 0.03 electron. A positive imbalance makes Vzz more positive, but uneven p orbitals, which aren't counted, often outweigh it.", "At W1, W2, W3 and Mo, a coarser mesh of k-points may change the gradient by up to a quarter, or by 0.04 × 10²¹ V/m² where it is small.", "Where the asymmetry is near 1, Vzz's sign and axis say little."]}, "run_times": {"this_property": ["r²SCAN single point with electric field gradients, 2 runs (8 atoms): 16 s (1,400 k-points) and 23 s (3,042 k-points) on 16 vCPUs (AMD EPYC).", "r²SCAN single point (8 atoms, 672 k-points): 28 s on 4 vCPUs (AMD EPYC).", "Together these used 12 vCPU-minutes."]}}